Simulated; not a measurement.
{"fragment": "Rh(CO)", "formula": "RhCO", "face": "MnP-type RhSi(011)", "about": "Part of a network of reactions for the thermal atomic layer deposition of RhSi on itself. The slab was cut from the crystal at rev-vdW-DF2's lattice (a = 5.570, b = 3.107, c = 6.393 Å), and is 7.0 Å thick, with its lowest 50% of atoms held and Si outermost. In rev-vdW-DF2 it had the lowest surface energy of 38 endings of 9 low-index faces that aren't polar, each in its smallest cell, at chemical potentials midway between those of the film's equilibria with its two neighbouring solids. In rev-vdW-DF2's tests of this slab with Cl, CO and an adatom, a finer k-mesh than the energies' moved an energy of adsorption by up to 0.02 eV (1.2%), and more held layers by 0.05 eV (3.8%), where the percentages are of those energies' mean size. The film is taken to be this form of the crystal, though it may grow in another, or be amorphous.", "method": "Plane-wave PAW DFT. rev-vdW-DF2 made the structures and vibrations, from starts that learned potentials proposed, and r²SCAN+rVV10, optB88-vdW and RPBE are single points on those structures. optB88-vdW is close kin to rev-vdW-DF2, so their agreement shows little, and RPBE has no dispersion, so it binds large fragments too weakly. A star marks what is adsorbed. Each fragment is alone in its cell on a clean face, where a film that grows is crowded and rough. Energies are electronic, with no zero-point energy unless they say so. The slab is Rh48Si48, with its lowest 48 atoms held, in a cell of 1.58 nm² by 25 Å, with a dipole correction. Its k-mesh is 2×2 shifted for structures and 2×2 shifted for energies, which are extrapolated from a Gaussian smearing of 0.2 eV. Each energy had a search for lower electronic states. rev-vdW-DF2's also tested for a magnet, and the other methods have spin only where it found one. Free molecules and solids were relaxed in rev-vdW-DF2 too, in cells and meshes of their own, and each method has one cutoff for them and the slab. Atoms count as bonded within 1.22 times the sum of their covalent radii plus 0.1 Å, and hollows of different stacking aren't told apart. Wavenumbers are with the slab held still, so by the reduced mass the stretch of a bond to one of its atoms is too low, by up to about half where that atom is much the lighter.", "search": "The learned potential PET-MAD relaxed 112 starts, which were made by docking it at random sites. It then tried 64 changes to the lowest. Another learned potential relaxed 144 more starts. DFT relaxed 5 of the proposed structures.", "known_errors": ["Against 9 binding energies of H, O and small molecules on Ru, Rh and Ir, derived from measurements, the mean absolute error was 0.33 eV (29% of the mean size) in rev-vdW-DF2, 0.49 (43%) in r²SCAN+rVV10, 0.33 (29%) in optB88-vdW and 0.29 (25%) in RPBE. In rev-vdW-DF2, all of them were too strong. RPBE's error is mostly that of NH₃ and two alkanes, which it binds too weakly or not at all. In rev-vdW-DF2, 7 differences between them of over 0.2 eV (0.61 on average) were 25% off, and 100% had the right sign. So rev-vdW-DF2 missed our pass mark (0.2 eV and 25%, with differences under 50% off and 85% right in sign). Trends between faces are barely tested. No measured case had a halogen, a precursor or a large ligand, or was on Mo or a compound.", "In all 26 whole reactions that were checked against tabulated enthalpies (of metal halides, carbonyls and RuO₄), all four methods put the way from the gaseous precursor to the film too far uphill, by a mean 1.6 to 1.9 eV a molecule (47% to 57% of the mean size). Their spread doesn't show this error, and how it's shared among the steps is unknown.", "A random 75 early fragments were searched again, about three times as hard and from another seed. In rev-vdW-DF2 that found a state over 0.1 eV lower (3% of a mean formation energy) in 6 of them, by at most 0.8 eV. The larger ones among them had had about 50 to 65 starts on PET-MAD, where later ones have 112."], "formation_energy_eV": {"reaction": "Rh(solid) + CH4(g) + H2O(g) → Rh(CO)* + 3 H2(g)", "rev-vdW-DF2": 1.33, "r²SCAN+rVV10": 1.54, "optB88-vdW": 1.21, "RPBE": 1.51, "range": "0.33 eV, 24% of their mean size (0.33 eV without RPBE)", "signs": "agree"}, "in_rev-vdW-DF2": {"bonded": "Rh to 4 Rh and 2 Si", "bonds_to_the_slab_Å": {"Rh1–Si(s)": [2.27, 2.46], "Rh1–Rh(s)": [2.73, 2.79, 2.92, 2.93]}, "own_bonds_Å": {"Rh1–C2": 1.86, "C2–O3": 1.16}, "bader_charge_e": -0.46, "bader_charges_e": {"Rh1": -0.28, "C2": 0.93, "O3": -1.11}, "work_function_eV": {"clean": 4.84, "with_it": 4.93}, "d_band_centre_of_the_bonded_atoms_when_clean_eV": -2.07, "largest_move_of_a_slab_atom_Å": 0.26, "wavenumbers_cm-1": "54 59 120 145 172 365 410 475 1969", "poses_and_their_eV_above_it_on_the_structures_mesh": [["Rh to 4 Rh and 2 Si", 0.0], ["Rh to 4 Rh and 2 Si", 0.15], ["Rh to 2 Rh and 2 Si", 0.27]], "structure_Å": "Rh1 0.00 0.00 0.98; C2 0.63 1.33 2.13; O3 1.08 2.13 2.83; Si(s) -0.09 0.06 -1.48; Rh(s) -2.38 -0.25 -0.72; Rh(s) 1.99 1.18 -0.80; Rh(s) -0.67 2.27 -0.49; Rh(s) -0.33 -2.22 -0.56; Si(s) 1.82 -1.13 0.22"}, "run_times": ["a search for a fragment's poses with the learned potential PET-MAD (99 atoms): 448 s on 16 vCPUs (AMD EPYC).", "relaxations with a learned potential, and not DFT (99 atoms): 27 s on one shared H100.", "rev-vdW-DF2 relaxation of a slab, 6 runs (96 to 99 atoms): 34 to 247 s each on 16 vCPUs (AMD EPYC).", "rev-vdW-DF2 single point on a slab, with a search for lower electronic states, 3 runs (96 to 99 atoms): 30 to 233 s each on 16 vCPUs (AMD EPYC).", "r²SCAN+rVV10 single point on a slab, with a search for lower electronic states, 2 runs (96 to 99 atoms): 138 to 168 s each on 16 vCPUs (AMD EPYC).", "optB88-vdW single point on a slab, with a search for lower electronic states, 2 runs (96 to 99 atoms): 26 to 39 s each on 16 vCPUs (AMD EPYC).", "RPBE single point on a slab, with a search for lower electronic states, 2 runs (96 to 99 atoms): 19 to 36 s each on 16 vCPUs (AMD EPYC).", "rev-vdW-DF2 force constants of an adsorbate by finite differences in the DFT code (99 atoms): 367 s on 16 vCPUs (AMD EPYC)."]}